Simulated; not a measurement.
{"formula": "Zr6C3O2", "space_group": "C2/m", "property": "plasma frequency and Fermi velocity", "method": {"name": "r²SCAN", "program": "The DFT code and BoltzTraP2 26.3.1", "known_error": "In our tests on 28 metals, its plasma frequencies missed the measured ones by 13% in the median and were mostly too high, most of all in the magnets Fe and FeSn, at 1.7 and 2.6 times the measured."}, "notes": ["BoltzTraP2 interpolated the bands from 2846 irreducible k-points. The sums over the Fermi surface are at 300 K, without spin–orbit coupling. The plasma frequency is Drude's, unscreened. All electrons are taken to have one mean free path λ, which isn't calculated. Correlations that make electrons heavier are left out."], "values": {"plasma_frequency_eV": 3.43, "rms_fermi_velocity_1e5_m_per_s": 4.83, "resistivity_times_mean_free_path_1e-16_ohm_m2": 21.3, "lowest_plasma_frequency_eV": 2.82, "highest_plasma_frequency_eV": 3.87, "resistivity_times_mean_free_path_along_best_axis_1e-16_ohm_m2": 17.2, "resistivity_times_mean_free_path_along_worst_axis_1e-16_ohm_m2": 28.7}, "structure": {"cell": {"a": 5.715, "b": 9.884, "c": 5.693, "beta": 109.53}, "sites": [["Zr", "4i", 0.2482, 0, 0.7676], ["Zr", "8j", 0.2426, 0.1708, 0.2394], ["C", "2a", 0, 0, 0], ["C", "4g", 0, 0.3332, 0], ["O", "4h", 0, 0.1653, 0.5]], "relaxed_in": "r²SCAN", "starting_structure": "a calculated one from the Alexandria database"}, "ground_state": {"method": "r²SCAN", "program": "dft", "energy_above_hull_meV_per_atom": 0, "magnetic_order": "none"}, "notes_on_the_results": {"notes": ["The plasma frequency is 3.87 eV along a, 3.52 along b and 2.82 normal to the ab plane, with a root mean square of 3.43. On their own k-mesh, these sums have 0.27 states per eV and atom at the Fermi level.", "The resistivity times λ is 17.2 × 10⁻¹⁶ Ω m² along a, 20.7 along b and 28.7 normal to the ab plane, with a harmonic mean of 21.3."]}, "run_times": {"this_property": ["r²SCAN single point with band energies, 8 runs (11 atoms, 288 k-points): from 10 s (bands at 150 k-points) to 31 s (bands at 1,423 k-points) on 16 vCPUs (AMD EPYC), summing to 2.4 min.", "BoltzTraP2, band interpolation and Boltzmann transport, 4 runs (11 atoms, 5 bands): from 2 s (150 irreducible k-points) to 32 s (2,846 irreducible k-points) on 4 vCPUs (AMD EPYC), summing to 43 s.", "Together these used 41 vCPU-minutes."]}}